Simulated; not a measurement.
{"property": "core-level binding energies and their shifts (XPS)", "surface": "α-cristobalite SiO₂(101) with 4.9 single silanols per nm²", "species": "What this step leaves on the surface.", "step": "Co-reactant's ligand exchange, on α-cristobalite SiO₂(101) with 4.9 single silanols per nm²: first V(NMe₂)₄ binds at O–H and loses NMe₂ as HNMe₂; and in this step H₂O replaces the grafted group's NMe₂ with OH, releasing HNMe₂", "equation": "O–V(NMe₂)₃* + H₂O → O–V(NMe₂)₂(OH)* + HNMe₂", "notation": "A star marks what is bound to the surface. The atoms before a grafted atom count the surface's hydrogens that its ligands have taken, and it may be bonded to more. NMe₂ is dimethylamido.", "molecules": ["V(NMe₂)₄, tetrakis(dimethylamido)vanadium", "H₂O, water", "HNMe₂, dimethylamine"], "structure_from": "r²SCAN+rVV10 in our DFT code relaxed it, after a search with a learned potential. Nothing here shows that the step occurs, and the product may have lower forms.", "series": ["Core levels after a step on α-cristobalite SiO₂(101) with 4.9 single silanols per nm²: first M(NMe₂)₄ binds at O–H and loses NMe₂ as HNMe₂; and in this step H₂O replaces the grafted group's NMe₂ with OH, releasing HNMe₂, changing the central atom M", "Core levels after a step on α-cristobalite SiO₂(101) with 4.9 single silanols per nm²: first VL₄ binds at O–H and loses L as HL; and in this step H₂O replaces the grafted group's L with OH, releasing HL, changing the ligand L", "Core levels after a step on α-cristobalite SiO₂(101) with 4.9 single silanols per nm²: first V(NMe₂)₄ binds at O–H and loses NMe₂ as HNMe₂; and in this step HY replaces the grafted group's NMe₂ with Y, releasing HNMe₂, changing the molecule HY"], "slab": "The slab was cut from the bulk crystal, with two sheets of tetrahedra. Its lowest layers are held at the bulk's places, and their cut bonds are capped with H. Its top was annealed with the learned potential PET-MAD-S 1.6, and r²SCAN+rVV10 then chose among several forms. Here its cell has 65 O, 32 Si, 28 H, V, 4 C and 2 N in all, on 1.63 nm², which makes 0.61 of the added species per nm².", "definition": "A binding energy is the energy that takes one electron out of that atom's core shell, with the other electrons relaxed and the nuclei held, as in the main line of an X-ray photoelectron spectrum (XPS). It counts from the clean face's vacuum level, with the substrate's own lines held where they are on the clean face, as spectra are aligned in practice. A measured spectrum counts from the sample's Fermi level, and so lies several eV lower, so it's the distances between the lines here, the substrate's included, that compare with one. A shift is this line less the other, so that a positive one is a higher binding energy. Its initial-state part is the change in the depth of the shell's Kohn–Sham level without a hole, and its final-state part is the rest, which is negative where the hole is better screened. Satellites, multiplets and vibrations are left out.", "method": "Plane-wave PAW DFT in VASP 6.6.1, in r²SCAN, HSE06 and PBEsol, all on that one structure, with a cutoff of 450 eV, real-space projectors, Gaussian smearing of 0.05 eV, the Γ point, and the Coulomb kernel cut off across the vacuum. The PAW files are O, Si_GW, H, V_sv, C and N_GW. Each energy is the difference of two self-consistent total energies, with and without the hole (ΔSCF). The hole is spherical and has no spin, and the rest of the core is frozen. The runs are spin-polarised, with the total moment held at 1 μB. The electron leaves the slab. Our own classical correction turns the thin slab, with a hole in every cell, into a thick solid with one hole. It treats the hole as a charge in a layered dielectric (after Komsa and Pasquarello, Phys. Rev. Lett. 110, 095505, 2013), whose permittivity is the slab's own answer to a field in r²SCAN. With a hole the bands' fillings are held, with few or no empty bands, so VASP's warnings of too few bands and of their order are expected. The energy is minimised until a step gains under 3 meV, or for at most 21 steps (twice, if those still gain over 30), in PBEsol from the ground state's orbitals, and then in each other functional from the last one's. That aims at the state which grows out of the ground state, though where the hole pulls an empty level down, electrons can drift into it. Charges are Bader's, from critic2, and count the hole's own. They're only a rough guide to a shift, since a hole makes its atom's basin swell, and the border between two atoms of one element moves easily. So a species' gain of Bader electrons overstates what the hole draws from the slab, most of all where its atom is bonded to the surface. A bond here is a distance within about 0.4 Å of the sum of two covalent radii.", "scale": "The calculation gives only differences, so each functional is made to match one measured line of each element, which no shift depends on: V 2p3/2 at 512.1 eV from the Fermi level in vanadium (as given by the X-Ray Data Booklet), with HSE06 made to match r²SCAN on VOCl3 gas instead; O 1s at 539.9 eV in H2O gas (as given by Ozaki et al., 2016); N 1s at 405.52 eV in NH3 gas (as given by Jana and Herbert, 2023); C 1s at 290.84 eV in CH4 gas (as given by Wang and Chong, 2025); Si 2p3/2 at 107.1 eV in SiH4 gas (our estimate from the 107.3 eV that Ozaki et al., 2016 give for Si 2p, which we take for the doublet's centre). ", "known_errors": "Our lab check was on OH, water and small molecules on oxides, half of them on TiO₂. r²SCAN missed 14 measured shifts between two lines of one element in one sample by 0.30 eV on average, or 11% of their mean size (HSE06 by 0.31 eV and PBEsol by 0.29 eV), and by 1.1 at most, and had the right sign in 14 of the 14 of 0.2 eV or more. It missed 4 distances between lines of unlike elements by 0.34 eV on average, or 0.16% (HSE06 by 0.26 eV and PBEsol by 0.53 eV), and by 0.5 at most. That met our own marks. It had no case like this one, with such a species on this sort of substrate, so these values' errors may be larger. A transition metal's own line in a compound is less sure: r²SCAN missed 6 measured shifts of Ti, Cr, Fe and Co between gases by 0.45 eV on average, or 18% (HSE06 by 0.30 eV). The scale of V is set in a metallic crystal, and carries over to other materials less well. On such scales r²SCAN's binding energies of gases were off from measurements by -0.1 to +0.1 eV for Sn, -1.2 to -0.3 eV for Ti, -1.1 to -0.3 eV for Cr, +0.3 to +0.4 eV for Fe and +0.2 to +0.9 eV for Co (at most 0.3%), and no other element was tested. A distance between such a line and another element's has that error too, and shifts between like compounds should be surer. On the molecules by which we chose the PAW files, r²SCAN's shifts differed on average from those of all-electron PySCF, whose whole core relaxes, by 0.21 eV for V (5%; 2 molecules; 0.01 eV in the final-state part alone), 0.03 eV for O (2%; 8 molecules; 0.05 eV in the final-state part alone), 0.04 eV for N (1%; 8 molecules; 0.02 eV in the final-state part alone), 0.05 eV for C (1%; 10 molecules; 0.03 eV in the final-state part alone) and 0.18 eV for Si (7%; 6 molecules; 0.11 eV in the final-state part alone). In tests on a few insulators and semiconductors, a line moved by 0.03 eV on average and 0.16 at most with the holes twice as far apart, at the same coverage (21 holes, in PBEsol); by 0.03 eV on average and 0.10 at most with a thicker slab (9 holes, in PBEsol); by 0.01 eV on average and 0.08 at most with a finer k-mesh (15 holes, in PBEsol); by 0.03 eV on average and 0.13 at most with a cutoff of 600 eV and exact projectors (9 holes, in r²SCAN). Between our thin slabs of one compound, the distance of the substrate's own lines from each other varies by up to about 0.4 eV (0.7 in SrTiO₃). No shift of a surface species from a free molecule was checked against measurements, and such a one also has the error of the face's vacuum level. The lines are for this coverage, and include the field of the species in the other cells. In three PBEsol tests outside metals, a quarter of the coverage moved a line by 0.14 to 0.37 eV, or 14 to 27% of the species' change to the vacuum level. A line also depends on its structure: bonds 0.02 Å shorter moved one molecule's Hf 4f by 0.22 eV.", "substrate": {"about": "Its own lines are of a hole on one atom near the clean slab's middle, which is only 4 Å under its outermost atoms, moved by their initial-state shifts to the mean of that element's atoms there.", "binding_energy_eV": {"Si 2p3/2": {"r²SCAN": 108.64, "HSE06": 108.69, "PBEsol": 108.4}, "O 1s": {"r²SCAN": 537.97, "HSE06": 537.95, "PBEsol": 537.94}}, "electronic_permittivity_in_the_slab's_middle_in_r²SCAN": 2.2, "change_of_the_vacuum_level_from_the_clean_face's_in_r²SCAN_eV": -0.92}, "lines": [{"line": "V 2p3/2", "atom": "V1", "which_is": "V in C4H13N2OV, bonded to 2 N and O, and to O of the surface", "atoms_like_it_with_itself": 1, "bond_lengths_ang": {"N": [1.82, 1.82], "O": [1.89], "surface O": [1.81]}, "height_over_the_clean_face's_outermost_heavy_atom_ang": 1.3, "doubt": "Its energy was slow to settle, probably as electrons drifted into a level that the hole pulls down. So every functional's value may include some or all of that transfer, and a measured line may be split, or lie higher. The atom has a moment, so its measured line is split by the hole's spin, and this is only about the mean of those parts.", "binding_energy_eV": {"r²SCAN": 520.81, "HSE06": 520.37, "PBEsol": 520.6}, "shifts": [{"from": "free VOCl3's V bonded to O and 3 Cl", "eV": {"r²SCAN": -3.62, "HSE06": -4.06, "PBEsol": -3.32}, "initial-state_part_in_r²SCAN_eV": -2.61, "final-state_part_in_r²SCAN_eV": -1.01}], "in_r²SCAN": {"bader_charge_without_and_with_the_hole_e": [1.94, 1.71], "species'_gain_of_bader_electrons_with_the_hole": 0.24, "moment_without_and_with_the_hole_muB": [1.08, 1.89], "correction_for_the_hole's_images_already_included_eV": 2.26}}, {"line": "O 1s", "atom": "O2", "which_is": "O in C4H13N2OV, bonded to H and V", "atoms_like_it_with_itself": 1, "bond_lengths_ang": {"H": [0.96], "V": [1.89]}, "hydrogen_bonds": ["accepted from O, 1.77 Å from the H", "accepted from O, 1.83 Å from the H"], "height_over_the_clean_face's_outermost_heavy_atom_ang": 1.4, "binding_energy_eV": {"r²SCAN": 537.82, "HSE06": 537.82, "PBEsol": 537.85}, "shifts": [{"from": "the substrate's own line", "eV": {"r²SCAN": -0.15, "HSE06": -0.13, "PBEsol": -0.09}, "initial-state_part_in_r²SCAN_eV": 0.22, "final-state_part_in_r²SCAN_eV": -0.37}, {"from": "free H2O's O bonded to 2 H", "eV": {"r²SCAN": -2.08, "HSE06": -2.08, "PBEsol": -2.05}, "initial-state_part_in_r²SCAN_eV": 0.81, "final-state_part_in_r²SCAN_eV": -2.89}], "in_r²SCAN": {"bader_charge_without_and_with_the_hole_e": [-1.27, -0.8], "species'_gain_of_bader_electrons_with_the_hole": 0.16, "correction_for_the_hole's_images_already_included_eV": 2.22}}, {"line": "N 1s", "atom": "N3", "which_is": "N in C4H13N2OV, bonded to 2 C and V", "atoms_like_it_with_itself": 2, "bond_lengths_ang": {"C": [1.44, 1.46], "V": [1.82]}, "height_over_the_clean_face's_outermost_heavy_atom_ang": 2.6, "binding_energy_eV": {"r²SCAN": 404.08, "HSE06": 404.12, "PBEsol": 404.23}, "shifts": [{"from": "free NH3's N bonded to 3 H", "eV": {"r²SCAN": -1.44, "HSE06": -1.4, "PBEsol": -1.29}, "initial-state_part_in_r²SCAN_eV": 1.57, "final-state_part_in_r²SCAN_eV": -3.01}], "in_r²SCAN": {"bader_charge_without_and_with_the_hole_e": [-1.19, -1.15], "species'_gain_of_bader_electrons_with_the_hole": 0.16, "correction_for_the_hole's_images_already_included_eV": 2.28}}, {"line": "C 1s", "atom": "C4", "which_is": "C in C4H13N2OV, bonded to 3 H and N", "atoms_like_it_with_itself": 4, "bond_lengths_ang": {"H": [1.09, 1.09, 1.1], "N": [1.45]}, "height_over_the_clean_face's_outermost_heavy_atom_ang": 1.8, "binding_energy_eV": {"r²SCAN": 291.25, "HSE06": 291.29, "PBEsol": 291.18}, "shifts": [{"from": "free CH4's C bonded to 4 H", "eV": {"r²SCAN": 0.41, "HSE06": 0.45, "PBEsol": 0.34}, "initial-state_part_in_r²SCAN_eV": 1.94, "final-state_part_in_r²SCAN_eV": -1.53}], "in_r²SCAN": {"bader_charge_without_and_with_the_hole_e": [0.36, -0.75], "species'_gain_of_bader_electrons_with_the_hole": 0.1, "range_of_the_like_atoms'_initial-state_shifts_from_this_one_eV": [-0.17, 0.25], "correction_for_the_hole's_images_already_included_eV": 2.24}}, {"line": "O 1s", "atom": "O5", "which_is": "surface O bonded to Si, and to V of the species", "atoms_like_it_with_itself": 1, "bond_lengths_ang": {"Si": [1.61], "species V": [1.81]}, "height_over_the_clean_face's_outermost_heavy_atom_ang": -0.3, "binding_energy_eV": {"r²SCAN": 536.68, "HSE06": 536.66, "PBEsol": 536.71}, "shifts": [{"from": "the substrate's own line", "eV": {"r²SCAN": -1.3, "HSE06": -1.29, "PBEsol": -1.23}, "initial-state_part_in_r²SCAN_eV": -0.39, "final-state_part_in_r²SCAN_eV": -0.91}], "in_r²SCAN": {"bader_charge_without_and_with_the_hole_e": [-1.42, -0.83], "correction_for_the_hole's_images_already_included_eV": 2.11}}], "agreement_of_the_functionals": {"shifts_whose_sign_they_agree_on": 5, "shifts_whose_sign_they_disagree_on": 0, "other_shifts_within_0.1_eV_of_zero_in_one_or_more": 1, "their_mean_span": "0.19 eV, or 13% of the shifts' mean size"}, "clean_face's_top_atoms'_binding_energies_in_r²SCAN_eV": ["O bonded to H and Si, 0.3 Å deep: 538.52", "O bonded to 2 Si, 1.3 Å deep: 538.13", "O bonded to 2 Si, 1.9 Å deep: 538.04", "O bonded to 2 Si, 2.9 Å deep: 537.98"], "structure": {"about": "In Å, with z along the outward normal. The atoms with lines are numbered, and the rest of the species and the slab's nearest atoms follow.", "cell_ang": [[12.857, 0.0, 0.0], [-2.052, 12.692, 0.0], [0.0, 0.0, 23.0]], "atoms": ["V1 0.00 0.00 0.00", "O2 -1.14 1.51 0.07", "N3 1.29 0.25 1.26", "C4 -2.39 -1.60 0.45", "O5 0.66 -0.37 -1.65", "N -0.95 -1.45 0.56", "C -0.28 -2.70 0.87", "H -2.81 -1.88 1.43", "H -2.85 -0.67 0.12", "H -2.65 -2.39 -0.26", "H -0.60 -3.09 1.85", "H 0.80 -2.56 0.90", "H -0.50 -3.46 0.12", "C 2.34 1.20 0.92", "C 1.42 -0.29 2.59", "H 2.21 1.59 -0.09", "H 3.33 0.73 0.97", "H 2.32 2.05 1.62", "H 0.59 -0.97 2.81", "H 1.41 0.52 3.34", "H 2.36 -0.83 2.70", "H -1.48 1.75 0.93", "Si 0.56 -1.05 -3.10", "H -2.35 2.24 -0.99", "H -0.10 2.75 -0.77", "O 0.67 3.24 -1.12", "O 1.15 0.00 -4.18", "O -3.44 -1.66 -2.64", "O 4.38 -0.17 -1.24", "O 1.44 -2.42 -3.14", "O -0.94 -1.51 -3.48", "O -2.93 2.74 -1.61", "O -5.00 -3.38 -1.29", "H 4.07 -1.08 -1.24", "H -4.81 -4.32 -1.25", "O 3.14 1.39 -3.04", "O 0.30 -4.78 -2.62", "Si -4.71 -2.65 -2.72", "Si 1.95 1.41 -4.14", "O -1.31 -6.48 -1.27", "O -2.28 0.69 -3.14"]}, "run_times": ["the ground state of a slab in VASP, in PBEsol and then r²SCAN and then HSE06, with its answer to a field (132 atoms): 2,563 s on 16 vCPUs (Intel Xeon).", "a core hole of a slab in VASP, in PBEsol and then r²SCAN and then HSE06, 5 runs (132 atoms): 1,487 to 3,576 s each on 16 vCPUs (AMD EPYC, Intel Xeon)."]}